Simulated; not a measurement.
{"series": "The dislocations of Co, each in its lowest form found", "what_changes": "the dislocation", "about": "These values are gathered from the members' own records, and the series may have further members that aren't given here. A pair of members is compared in the methods that have both. The methods disagree on it if two put it in opposite orders, each by more than any stated margin, and it's otherwise too close to tell if one is within that margin. Signs are counted likewise. A percentage is null where the mean size is within the margin. Agreement between methods doesn't show that they're right.", "quantities": [{"quantity": "the excess energy in that array, in eV for each Å of line", "methods_and_checks": ["Plane-wave PAW DFT, on periodic arrays of dislocations 1 to 4 nm apart. PBEsol relaxed the structures, or RPBE those of Fe, Co and Ni, and the other methods are single points. Three cores were compared with electron micrographs, within a check that failed on semiconductors. r²SCAN makes Al's Lomer core compact, as seen. In PBEsol, Ti's prismatic edge is 7% too narrow, and the partials of Al's 60° dislocation are 24% too far apart (18–36% by other fits, with 30% allowed). Energies, bond lengths and all other cores, including every bcc one, are unchecked."], "members": [{"member": "prismatic ⟨a⟩ edge dislocation", "note": "r²SCAN wrongly puts fcc cobalt below hcp, so its value is the least sure where atoms have restacked.", "RPBE": 0.968, "r²SCAN": 0.867}, {"member": "basal ⟨a⟩ edge dislocation", "note": "r²SCAN wrongly puts fcc cobalt below hcp, so its value is the least sure where atoms have restacked.", "RPBE": 0.827, "r²SCAN": 0.663}], "agreement": {"margin": 0.005, "r²SCAN against RPBE": {"on_each_member's_sign": {"agree": 2, "disagree": 0}, "on_each_pair's_order": {"agree": 1, "disagree": 0}, "mean_difference": -0.132, "mean_absolute_difference_as_percent_of_the_mean_size": 14.8, "mean_absolute_difference_in_changes_between_members_as_percent_of_their_mean_size": 44.7}}}]}